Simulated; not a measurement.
{"formula": "CaNiPdAs2", "space_group": "I-4m2", "property": "plasma frequency and Fermi velocity", "method": {"name": "r²SCAN", "program": "The DFT code and BoltzTraP2 26.3.1", "known_error": "In our tests on 28 metals, its plasma frequencies missed the measured ones by 13% in the median and were mostly too high, most of all in the magnets Fe and FeSn, at 1.7 and 2.6 times the measured."}, "notes": ["BoltzTraP2 interpolated the bands from 210 irreducible k-points. The sums over the Fermi surface are at 300 K, without spin–orbit coupling. The plasma frequency is Drude's, unscreened. All electrons are taken to have one mean free path λ, which isn't calculated. Correlations that make electrons heavier are left out."], "values": {"plasma_frequency_eV": 4.61, "rms_fermi_velocity_1e5_m_per_s": 6.0, "resistivity_times_mean_free_path_1e-16_ohm_m2": 14.1, "lowest_plasma_frequency_eV": 4.17, "highest_plasma_frequency_eV": 5.37, "resistivity_times_mean_free_path_along_best_axis_1e-16_ohm_m2": 11.0, "resistivity_times_mean_free_path_along_worst_axis_1e-16_ohm_m2": 16.5}, "structure": {"cell": {"a": 4.185, "c": 10.109}, "sites": [["Ca", "2a", 0, 0, 0], ["Ni", "2c", 0, 0.5, 0.25], ["Pd", "2d", 0, 0.5, 0.75], ["As", "4e", 0, 0, 0.3756]], "relaxed_in": "r²SCAN", "starting_structure": "a calculated one from the Open Quantum Materials Database"}, "ground_state": {"method": "r²SCAN", "program": "dft", "energy_above_hull_meV_per_atom": 54, "magnetic_order": "none"}, "notes_on_the_results": {"notes": ["The plasma frequency is 4.17 eV in the ab plane and 5.37 along c, with a root mean square of 4.61. On their own k-mesh, these sums have 0.40 states per eV and atom at the Fermi level.", "The resistivity times λ is 16.5 × 10⁻¹⁶ Ω m² in the ab plane and 11.0 along c, with a harmonic mean of 14.1."]}, "run_times": {"this_property": ["r²SCAN single point with band energies, 3 runs (5 atoms, 512 k-points): from 17 s (bands at 89 k-points) to 34 s (bands at 320 k-points) on 4 vCPUs (AMD EPYC), summing to 76 s.", "BoltzTraP2, band interpolation and Boltzmann transport, 2 runs (5 atoms, 3 bands): 5 s (89 irreducible k-points) and 5 s (210 irreducible k-points) on 4 vCPUs.", "Together these used 5.7 vCPU-minutes."]}}